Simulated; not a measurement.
{"formula": "Pd3P2S8", "space_group": "P-3m1", "property": "lattice thermal conductivity", "of": {"temperature_K": 300}, "method": {"name": "the phonons' Boltzmann equation with three-phonon, four-phonon and isotope scattering, and wave-like tunnelling between branches, on forces from r²SCAN+rVV10", "program": "The DFT code, phono3py 4.13 and FourPhonon 1.3, with our own scripts for the force constants", "known_error": "In our test of r²SCAN+rVV10 near 300 K on 14 crystals of layers or chains, and none of molecules, it was typically a factor of 1.4 from the measured value, and mostly too high."}, "notes": ["The conductivity is a mean over directions, for the perfect lattice as it is at 0 K, whether or not that survives to this temperature.", "The force constants were fitted to the forces in 88 randomly displaced supercells, with Born charges found by perturbation theory with r²SCAN.", "Across weak bonds the value is the least sure: in three layered crystals, other random supercells moved it by 11 to 24%, and the ratio of the best direction to the worst by up to 37%.", "The strongest bonds set the cubic forces' share, which says little of a loosely held atom.", "The carriers' medians are weighted by the heat that each mode carries, and that of the free path needn't be the product of the other two. These medians follow whichever modes still carry the heat, so more scattering can raise them.", "Branches are counted from the lowest at each wavevector.", "The phonons' mesh has 567 wavevectors, and a listed mode's share of the heat is that of all its equivalent wavevectors together. The modes nearest Γ also stand for the longer waves that the mesh misses, so their shares, and those of the lowest frequencies, depend on the mesh.", "Tunnelling between branches is in the conductivity, and is left out of the shares of the heat and of the medians.", "The grains' walls are taken to scatter every phonon. The values by axis within one grain have the bulk crystal's tunnelling.", "An element's sites are numbered in the order in which the structure lists them.", "Wavevectors q are in the reciprocal axes of the conventional cell.", "The remaining notes are on the crystal's structure and ground state.", "The gap in r²SCAN+rVV10 is typically 20 to 30% too narrow, by our tests."], "values": {"conductivity_W_per_m_K": 2.8, "conductivity_by_axis_W_per_m_K": {"a": 3.0, "b": 3.0, "c": 2.4}, "isotopically_pure_conductivity_W_per_m_K": 2.8, "conductivity_in_100_nm_grains_W_per_m_K": 1.9, "conductivity_by_axis_within_one_100_nm_grain_W_per_m_K": {"a": 2.2, "b": 2.2, "c": 1.4}, "frequency_below_which_heat_is_carried_in_100_nm_grains_cm-1": {"50%": 41, "90%": 220}, "percent_of_heat_by_the_lowest_three_branches_in_100_nm_grains": 63, "lattice_thermal_diffusivity_mm2_per_s": 1.8, "isochoric_heat_capacity_MJ_per_m3_K": 1.55, "heat_carriers": {"median_free_path_nm": 37, "median_speed_km_per_s": 1.6, "median_lifetime_ps": 20, "percent_of_heat_capacity_that_carries_half_the_heat": 1.5}, "frequency_below_which_heat_is_carried_cm-1": {"50%": 34, "90%": 207}, "percent_of_heat_by_frequency_cm-1": {"0 to 25": 30, "25 to 50": 42, "50 to 75": 4, "75 to 100": 4, "100 to 125": 3, "125 to 150": 3, "150 to 175": 0, "175 to 200": 2, "200 to 225": 6, "225 to 250": 3, "over 250": 3}, "percent_of_heat_by_branch": {"1": 23, "2": 26, "3": 24, "4": 3, "5": 1, "6": 1, "7 to 39": 22}, "modes_that_carry_the_most_heat": [{"branch": 3, "at": "q = (1/9, 0, 0)", "equivalent_wavevectors": 6, "frequency_cm-1": 18, "speed_km_per_s": 2.9, "lifetime_ps": 77, "percent_of_heat": 6.1}, {"branch": 2, "at": "q = (1/9, 0, 0)", "equivalent_wavevectors": 6, "frequency_cm-1": 13, "speed_km_per_s": 2.2, "lifetime_ps": 75, "percent_of_heat": 3.5}, {"branch": 3, "at": "q = (1/9, 1/9, 1/7)", "equivalent_wavevectors": 12, "frequency_cm-1": 38, "speed_km_per_s": 2.5, "lifetime_ps": 23, "percent_of_heat": 2.3}, {"branch": 3, "at": "q = (0, 0, 1/7)", "equivalent_wavevectors": 2, "frequency_cm-1": 21, "speed_km_per_s": 3.0, "lifetime_ps": 66, "percent_of_heat": 2.2}, {"branch": 3, "at": "q = (1/9, 0, 1/7)", "equivalent_wavevectors": 6, "frequency_cm-1": 30, "speed_km_per_s": 2.9, "lifetime_ps": 29, "percent_of_heat": 2.2}, {"branch": 3, "at": "q = (0, 1/9, 1/7)", "equivalent_wavevectors": 6, "frequency_cm-1": 28, "speed_km_per_s": 2.7, "lifetime_ps": 30, "percent_of_heat": 2.0}, {"branch": 1, "at": "q = (0, 1/9, 1/7)", "equivalent_wavevectors": 6, "frequency_cm-1": 15, "speed_km_per_s": 1.7, "lifetime_ps": 79, "percent_of_heat": 2.0}, {"branch": 2, "at": "q = (0, 1/9, 1/7)", "equivalent_wavevectors": 6, "frequency_cm-1": 18, "speed_km_per_s": 1.9, "lifetime_ps": 59, "percent_of_heat": 1.9}], "heat_capacity_weighted_anharmonic_linewidth_percent_of_frequency": 0.82, "cubic_forces_at_classical_thermal_displacements_percent_of_harmonic": 18, "four_phonon_percent_of_heat_carrying_phonons_scattering": 8, "tunnelling_percent_of_conductivity": 3}, "structure": {"cell": {"a": 6.882, "c": 7.242}, "sites": [["Pd", "3e", 0.5, 0, 0], ["P", "2d", "1/3", "2/3", 0.3333], ["S", "2d", "1/3", "2/3", 0.5972], ["S", "6i", 0.1794, 0.8206, 0.1872]], "relaxed_in": "r²SCAN+rVV10", "starting_structure": "a measured one from the Crystallography Open Database"}, "ground_state": {"method": "r²SCAN+rVV10", "program": "dft", "energy_above_hull_meV_per_atom": 0, "magnetic_order": "none"}, "notes_on_the_results": {"notes": ["The conductivity would be 11% higher without four-phonon scattering, and 4% lower in the relaxation-time approximation.", "Our own correction for the longest sound waves, which phono3py's mesh samples poorly, gives 12% of the conductivity.", "Tunnelling isn't calculated again for the mean values without four-phonon scattering, with one isotope of each element and in grains, but is held at 0.08 W/(m K).", "By the fitted force constants, the lowest optical mode at Γ is 80 cm⁻¹, with 57% of its kinetic energy on S (44% on S1 and 13% on S2) and 40% on Pd; and the lowest mode of the waves that double the cell, at A, is 33 cm⁻¹, moving the atoms mostly perpendicular to c, with 62% of its kinetic energy on Pd and 31% on S (31% on S2). Under 40 cm⁻¹ the fit can be off by tens of cm⁻¹, and can hide a weak instability.", "A separate calculation of its harmonic spectrum, by frozen waves, found no imaginary mode at its own wavevectors."]}, "run_times": {"this_property": ["Drawing of randomly displaced supercells: 1 s on 4 vCPUs (AMD EPYC).", "r²SCAN+rVV10 single point, 92 runs: from 8 s (39 atoms, 12 k-points) to 42 s (65 atoms, 6 k-points) on 16 vCPUs, summing to 24 min.", "r²SCAN DFPT permittivity and Born charges with their ground state (13 atoms, 4×4×4 k-mesh, further k-points of its own for the field's response): 11 s on 16 vCPUs (AMD EPYC).", "phono3py and FourPhonon, phonon Boltzmann transport with three-phonon scattering and randomly sampled four-phonon processes, after a fit of force constants to given forces (13 atoms, 567 three-phonon q-points): 3.0 min on 16 vCPUs (AMD EPYC).", "Together these used 7.3 vCPU-hours."]}}